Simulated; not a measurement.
{"material": "amorphous La₀.₉Si₀.₁O₁.₅₅ on 4H-SiC", "family": "amorphous insulators on GaN and silicon carbide", "design": {"channel": "4H-SiC", "host": "La", "guest": "Si", "share": 0.1, "nitrogen": 0}, "what": "one periodic stack of amorphous La₀.₉Si₀.₁O₁.₅₅ and 4H-SiC(0001), with two interfaces", "formula": "La30C120H24O63Si123", "method": "Quenched from the melt with the learned potential PET-MAD, and partly relaxed in r²SCAN with the channel's inner planes held. The barriers use this stack's line-up, HSE06 edges for the channel, and dielectric-dependent PBE0 edges for the vibrating glass. The channel is two mirrored halves, whose backs are capped with hydrogen and face each other across a gap.", "check_against_measurements": {"summary": "Barriers for holes were compared with 18 photoemission values from three groups, mostly of simple oxides on GaN. A change of insulator within one group's values was 0.63 eV off, against 1.03 eV for predicting no change, but among the metal oxides alone it was hardly better than predicting no change. Barriers for electrons failed the same check (1.6 eV off, no better than no change), and oxynitrides, the interface's own dipole and the other properties are unchecked.", "properties": {"barrier for holes": {"bar": "missed, with an error in a change of 0.63 eV, where 0.5 was allowed and predicting no change gives 1.03", "least_change_taken_as_resolved": "0.65 eV"}}, "failed": {"barrier for electrons": "an error in a change of 1.63 eV, against a bar of 0.50 and 1.60 for predicting no change"}}, "known_limit": "Against 12 measured cases on GaN and SiC, ten of this method's conduction edges were within about 0.8 eV, as often high as low. MgO's was about 3 eV too low, and that of an oxide of Al and Ti 1.5 eV too high. So a change in the barrier for electrons between insulators was no better than predicting none.", "caveats": ["By our own rule, a cell is partly crystallised if its cations' strongest Bragg peak is over half a perfect crystal's. Glassy ones have 0.15 to 0.4 of it, and some lie between.", "The hybrid's gaps of these glasses can miss those of real films by about 2 eV either way. Silica's is 9.9 eV against a measured 8.9 (Afanas'ev and Stesmans, 2000), and MgO's barriers on GaN are 2.3 eV for holes and 0.1 for electrons, against a measured 1.2 and 2.8 (Supardan and colleagues, 2019)."], "quench_ps": 13.8, "partly_crystallised": false, "strongest_bragg_peak_of_the_cations": 0.476, "barriers_ev": {"electrons": -0.37, "holes": 2.674}, "r2scan_gap_at_one_k_point_ev": 1.593, "largest_force_left_ev_angstrom": 0.162, "structure_from_learned_potential": {"lattice_angstrom": [[9.228, 5.328, 0.0], [-9.228, 5.328, 0.0], [0.0, 0.0, 45.823]], "sites_fractional": [["Si", 0.008, 0.5002, 0.5998], ["Si", 0.1662, 0.832, 0.5973], ["Si", 0.9973, 0.0084, 0.5966], ["Si", 0.1762, 0.3349, 0.5974], ["Si", 0.3411, 0.6663, 0.5982], ["Si", 0.3222, 0.1539, 0.5971], ["Si", 0.5033, 0.5023, 0.5977], ["Si", 0.6698, 0.8417, 0.5977], ["Si", 0.4953, 0.9959, 0.5988], ["Si", 0.6627, 0.3293, 0.6004], ["Si", 0.8347, 0.6757, 0.6], ["Si", 0.8345, 0.1702, 0.5994], ["C", 0.1705, 0.6658, 0.5851], ["C", 0.3322, 0.9957, 0.5833], ["C", 0.1663, 0.167, 0.5827], ["C", 0.3383, 0.5018, 0.5836], ["C", 0.501, 0.8346, 0.5841], ["C", 0.4964, 0.329, 0.5859], ["C", 0.6689, 0.6709, 0.5847], ["C", 0.8321, 0.0054, 0.5833], ["C", 0.665, 0.1659, 0.5857], ["C", 0.8348, 0.5019, 0.5879], ["C", 0.0003, 0.8377, 0.5848], ["C", 0.0041, 0.334, 0.5853], ["Si", 0.1673, 0.6662, 0.5435], ["Si", 0.3333, 0.9991, 0.5427], ["Si", 0.1666, 0.1668, 0.5424], ["Si", 0.3342, 0.5005, 0.5428], ["Si", 0.5, 0.8336, 0.5431], ["Si", 0.4994, 0.3323, 0.5438], ["Si", 0.6673, 0.6676, 0.5434], ["Si", 0.8328, 0.0012, 0.5427], ["Si", 0.6663, 0.1665, 0.5438], ["Si", 0.8335, 0.5003, 0.5445], ["Si", 0.9996, 0.8339, 0.5433], ["Si", 0.0005, 0.3333, 0.5436], ["C", 0.1667, 0.5, 0.5295], ["C", 0.3333, 0.8333, 0.5295], ["C", 0.1667, 1.0, 0.5295], ["C", 0.3333, 0.3333, 0.5295], ["C", 0.5, 0.6667, 0.5295], ["C", 0.5, 0.1667, 0.5295], ["C", 0.6667, 0.5, 0.5295], ["C", 0.8333, 0.8333, 0.5295], ["C", 0.6667, 1.0, 0.5295], ["C", 0.8333, 0.3333, 0.5295], ["C", 0.0, 0.6667, 0.5295], ["C", 0.0, 0.1667, 0.5295], ["Si", 0.1667, 0.5, 0.4882], ["Si", 0.3333, 0.8333, 0.4882], ["Si", 0.1667, 1.0, 0.4882], ["Si", 0.3333, 0.3333, 0.4882], ["Si", 0.5, 0.6667, 0.4882], ["Si", 0.5, 0.1667, 0.4882], ["Si", 0.6667, 0.5, 0.4882], ["Si", 0.8333, 0.8333, 0.4882], ["Si", 0.6667, 1.0, 0.4882], ["Si", 0.8333, 0.3333, 0.4882], ["Si", 0.0, 0.6667, 0.4882], ["Si", 0.0, 0.1667, 0.4882], ["C", 0.1667, 0.6667, 0.4744], ["C", 0.3333, 0.0, 0.4744], ["C", 0.1667, 0.1667, 0.4744], ["C", 0.3333, 0.5, 0.4744], ["C", 0.5, 0.8333, 0.4744], ["C", 0.5, 0.3333, 0.4744], ["C", 0.6667, 0.6667, 0.4744], ["C", 0.8333, 0.0, 0.4744], ["C", 0.6667, 0.1667, 0.4744], ["C", 0.8333, 0.5, 0.4744], ["C", 0.0, 0.8333, 0.4744], ["C", 0.0, 0.3333, 0.4744], ["Si", 0.1667, 0.6667, 0.4332], ["Si", 0.3333, 0.0, 0.4332], ["Si", 0.1667, 0.1667, 0.4332], ["Si", 0.3333, 0.5, 0.4332], ["Si", 0.5, 0.8333, 0.4332], ["Si", 0.5, 0.3333, 0.4332], ["Si", 0.6667, 0.6667, 0.4332], ["Si", 0.8333, 0.0, 0.4332], ["Si", 0.6667, 0.1667, 0.4332], ["Si", 0.8333, 0.5, 0.4332], ["Si", 0.0, 0.8333, 0.4332], ["Si", 0.0, 0.3333, 0.4332], ["C", 1.0, 0.5, 0.4196], ["C", 0.1667, 0.8333, 0.4196], ["C", 0.0, 0.0, 0.4196], ["C", 0.1667, 0.3333, 0.4196], ["C", 0.3333, 0.6667, 0.4196], ["C", 0.3333, 0.1667, 0.4196], ["C", 0.5, 0.5, 0.4196], ["C", 0.6667, 0.8333, 0.4196], ["C", 0.5, 1.0, 0.4196], ["C", 0.6667, 0.3333, 0.4196], ["C", 0.8333, 0.6667, 0.4196], ["C", 0.8333, 0.1667, 0.4196], ["Si", 1.0, 0.5, 0.3783], ["Si", 0.1667, 0.8333, 0.3783], ["Si", 0.0, 0.0, 0.3783], ["Si", 0.1667, 0.3333, 0.3783], ["Si", 0.3333, 0.6667, 0.3783], ["Si", 0.3333, 0.1667, 0.3783], ["Si", 0.5, 0.5, 0.3783], ["Si", 0.6667, 0.8333, 0.3783], ["Si", 0.5, 1.0, 0.3783], ["Si", 0.6667, 0.3333, 0.3783], ["Si", 0.8333, 0.6667, 0.3783], ["Si", 0.8333, 0.1667, 0.3783], ["C", 0.1667, 0.6667, 0.3645], ["C", 0.3333, 0.0, 0.3645], ["C", 0.1667, 0.1667, 0.3645], ["C", 0.3333, 0.5, 0.3645], ["C", 0.5, 0.8333, 0.3645], ["C", 0.5, 0.3333, 0.3645], ["C", 0.6667, 0.6667, 0.3645], ["C", 0.8333, 0.0, 0.3645], ["C", 0.6667, 0.1667, 0.3645], ["C", 0.8333, 0.5, 0.3645], ["C", 0.0, 0.8333, 0.3645], ["C", 0.0, 0.3333, 0.3645], ["H", 0.1667, 0.6667, 0.3411], ["H", 0.3333, 0.0, 0.3411], ["H", 0.1667, 0.1667, 0.3411], ["H", 0.3333, 0.5, 0.3411], ["H", 0.5, 0.8333, 0.3411], ["H", 0.5, 0.3333, 0.3411], ["H", 0.6667, 0.6667, 0.3411], ["H", 0.8333, 0.0, 0.3411], ["H", 0.6667, 0.1667, 0.3411], ["H", 0.8333, 0.5, 0.3411], ["H", 0.0, 0.8333, 0.3411], ["H", 0.0, 0.3333, 0.3411], ["Si", 0.9978, 0.5027, 0.9997], ["Si", 0.1623, 0.8316, 0.9991], ["Si", 0.9949, 0.9958, 0.9996], ["Si", 0.1668, 0.3284, 0.0007], ["Si", 0.3313, 0.6643, 0.9983], ["Si", 0.3306, 0.1636, 1.0], ["Si", 0.4993, 0.4945, 0.0007], ["Si", 0.6655, 0.8345, 0.9989], ["Si", 0.5041, 0.0029, 0.9986], ["Si", 0.6686, 0.3335, 0.9995], ["Si", 0.826, 0.6649, 0.0008], ["Si", 0.8386, 0.1731, 0.9998], ["C", 0.1668, 0.6673, 0.0127], ["C", 0.3329, 0.9974, 0.0124], ["C", 0.1639, 0.1616, 0.014], ["C", 0.333, 0.499, 0.013], ["C", 0.4978, 0.8326, 0.0123], ["C", 0.4992, 0.3291, 0.0139], ["C", 0.6618, 0.6667, 0.0139], ["C", 0.8315, 0.001, 0.013], ["C", 0.6685, 0.1673, 0.0133], ["C", 0.8318, 0.5004, 0.0138], ["C", 0.9969, 0.8308, 0.0135], ["C", 0.0033, 0.3378, 0.0137], ["Si", 0.1669, 0.6669, 0.0545], ["Si", 0.3333, 0.9994, 0.0544], ["Si", 0.1661, 0.1656, 0.055], ["Si", 0.3333, 0.5002, 0.0547], ["Si", 0.4995, 0.8332, 0.0543], ["Si", 0.4999, 0.3324, 0.055], ["Si", 0.6657, 0.667, 0.055], ["Si", 0.8328, 0.0001, 0.0546], ["Si", 0.6668, 0.1666, 0.0547], ["Si", 0.833, 0.4999, 0.055], ["Si", 0.9997, 0.833, 0.0548], ["Si", 0.0005, 0.3342, 0.0549], ["C", 0.1667, 0.5, 0.0686], ["C", 0.3333, 0.8333, 0.0686], ["C", 0.1667, 1.0, 0.0686], ["C", 0.3333, 0.3333, 0.0686], ["C", 0.5, 0.6667, 0.0686], ["C", 0.5, 0.1667, 0.0686], ["C", 0.6667, 0.5, 0.0686], ["C", 0.8333, 0.8333, 0.0686], ["C", 0.6667, 1.0, 0.0686], ["C", 0.8333, 0.3333, 0.0686], ["C", 0.0, 0.6667, 0.0686], ["C", 0.0, 0.1667, 0.0686], ["Si", 0.1667, 0.5, 0.1099], ["Si", 0.3333, 0.8333, 0.1099], ["Si", 0.1667, 1.0, 0.1099], ["Si", 0.3333, 0.3333, 0.1099], ["Si", 0.5, 0.6667, 0.1099], ["Si", 0.5, 0.1667, 0.1099], ["Si", 0.6667, 0.5, 0.1099], ["Si", 0.8333, 0.8333, 0.1099], ["Si", 0.6667, 1.0, 0.1099], ["Si", 0.8333, 0.3333, 0.1099], ["Si", 0.0, 0.6667, 0.1099], ["Si", 0.0, 0.1667, 0.1099], ["C", 0.1667, 0.6667, 0.1237], ["C", 0.3333, 0.0, 0.1237], ["C", 0.1667, 0.1667, 0.1237], ["C", 0.3333, 0.5, 0.1237], ["C", 0.5, 0.8333, 0.1237], ["C", 0.5, 0.3333, 0.1237], ["C", 0.6667, 0.6667, 0.1237], ["C", 0.8333, 0.0, 0.1237], ["C", 0.6667, 0.1667, 0.1237], ["C", 0.8333, 0.5, 0.1237], ["C", 0.0, 0.8333, 0.1237], ["C", 0.0, 0.3333, 0.1237], ["Si", 0.1667, 0.6667, 0.1649], ["Si", 0.3333, 0.0, 0.1649], ["Si", 0.1667, 0.1667, 0.1649], ["Si", 0.3333, 0.5, 0.1649], ["Si", 0.5, 0.8333, 0.1649], ["Si", 0.5, 0.3333, 0.1649], ["Si", 0.6667, 0.6667, 0.1649], ["Si", 0.8333, 0.0, 0.1649], ["Si", 0.6667, 0.1667, 0.1649], ["Si", 0.8333, 0.5, 0.1649], ["Si", 0.0, 0.8333, 0.1649], ["Si", 0.0, 0.3333, 0.1649], ["C", 1.0, 0.5, 0.1785], ["C", 0.1667, 0.8333, 0.1785], ["C", 0.0, 0.0, 0.1785], ["C", 0.1667, 0.3333, 0.1785], ["C", 0.3333, 0.6667, 0.1785], ["C", 0.3333, 0.1667, 0.1785], ["C", 0.5, 0.5, 0.1785], ["C", 0.6667, 0.8333, 0.1785], ["C", 0.5, 1.0, 0.1785], ["C", 0.6667, 0.3333, 0.1785], ["C", 0.8333, 0.6667, 0.1785], ["C", 0.8333, 0.1667, 0.1785], ["Si", 1.0, 0.5, 0.2198], ["Si", 0.1667, 0.8333, 0.2198], ["Si", 0.0, 0.0, 0.2198], ["Si", 0.1667, 0.3333, 0.2198], ["Si", 0.3333, 0.6667, 0.2198], ["Si", 0.3333, 0.1667, 0.2198], ["Si", 0.5, 0.5, 0.2198], ["Si", 0.6667, 0.8333, 0.2198], ["Si", 0.5, 1.0, 0.2198], ["Si", 0.6667, 0.3333, 0.2198], ["Si", 0.8333, 0.6667, 0.2198], ["Si", 0.8333, 0.1667, 0.2198], ["C", 0.1667, 0.6667, 0.2336], ["C", 0.3333, 0.0, 0.2336], ["C", 0.1667, 0.1667, 0.2336], ["C", 0.3333, 0.5, 0.2336], ["C", 0.5, 0.8333, 0.2336], ["C", 0.5, 0.3333, 0.2336], ["C", 0.6667, 0.6667, 0.2336], ["C", 0.8333, 0.0, 0.2336], ["C", 0.6667, 0.1667, 0.2336], ["C", 0.8333, 0.5, 0.2336], ["C", 0.0, 0.8333, 0.2336], ["C", 0.0, 0.3333, 0.2336], ["H", 0.1667, 0.6667, 0.2569], ["H", 0.3333, 0.0, 0.2569], ["H", 0.1667, 0.1667, 0.2569], ["H", 0.3333, 0.5, 0.2569], ["H", 0.5, 0.8333, 0.2569], ["H", 0.5, 0.3333, 0.2569], ["H", 0.6667, 0.6667, 0.2569], ["H", 0.8333, 0.0, 0.2569], ["H", 0.6667, 0.1667, 0.2569], ["H", 0.8333, 0.5, 0.2569], ["H", 0.0, 0.8333, 0.2569], ["H", 0.0, 0.3333, 0.2569], ["O", 0.0641, 0.2124, 0.7471], ["La", 0.3383, 0.8813, 0.9293], ["O", 0.6721, 0.1612, 0.8874], ["O", 0.6769, 0.8613, 0.6331], ["O", 0.5105, 0.1907, 0.6968], ["O", 0.1741, 0.1843, 0.8488], ["O", 0.9735, 0.9379, 0.728], ["Si", 0.1165, 0.5908, 0.8705], ["La", 0.7343, 0.0491, 0.9283], ["O", 0.5181, 0.8505, 0.6919], ["O", 0.3264, 0.3904, 0.9123], ["La", 0.5429, 0.9451, 0.8545], ["O", 0.3823, 0.2593, 0.7557], ["O", 0.5605, 0.6294, 0.8317], ["O", 0.6191, 0.496, 0.8878], ["La", 0.8648, 0.2677, 0.7781], ["La", 0.5075, 0.3021, 0.9321], ["O", 0.2, 0.1818, 0.6902], ["La", 0.8577, 0.5205, 0.6634], ["O", 0.194, 0.4932, 0.8636], ["O", 0.9851, 0.9853, 0.9641], ["O", 0.2034, 0.3376, 0.6325], ["O", 0.1564, 0.9907, 0.7818], ["O", 0.9814, 0.8531, 0.895], ["La", 0.3696, 0.4147, 0.8649], ["La", 0.0643, 0.9363, 0.6632], ["O", 0.4298, 0.0832, 0.8454], ["La", 0.2366, 0.6144, 0.8024], ["O", 0.1605, 0.8254, 0.6329], ["La", 0.1987, 0.2234, 0.7966], ["La", 0.2363, 0.0492, 0.7299], ["O", 0.9418, 0.4761, 0.8668], ["O", 0.5166, 0.0104, 0.9623], ["O", 0.362, 0.6653, 0.6339], ["O", 0.0519, 0.3139, 0.8091], ["O", 0.9884, 0.0299, 0.6316], ["Si", 0.9256, 0.0619, 0.7327], ["O", 0.8557, 0.1946, 0.9643], ["La", 0.5778, 0.6941, 0.6662], ["O", 0.1462, 0.649, 0.9044], ["O", 0.7274, 0.209, 0.8211], ["La", 0.949, 0.6751, 0.9315], ["O", 0.1518, 0.826, 0.9626], ["La", 0.9481, 0.2229, 0.8568], ["La", 0.0949, 0.4165, 0.9332], ["O", 0.8637, 0.0983, 0.7034], ["O", 0.3043, 0.0555, 0.9044], ["O", 0.3153, 0.64, 0.7527], ["Si", 0.5343, 0.5205, 0.8039], ["O", 0.1935, 0.5086, 0.6971], ["O", 0.4797, 0.9834, 0.6346], ["O", 0.8374, 0.6953, 0.6362], ["O", 0.673, 0.3355, 0.9638], ["La", 0.0507, 0.2902, 0.6682], ["O", 0.3262, 0.1585, 0.964], ["O", 0.1682, 0.3141, 0.9652], ["O", 0.1894, 0.7296, 0.8483], ["O", 0.3721, 0.4801, 0.7912], ["O", 0.8081, 0.6618, 0.9654], ["O", 0.932, 0.8254, 0.8277], ["O", 0.0471, 0.7217, 0.6872], ["La", 0.4212, 0.2971, 0.6627], ["O", 0.3291, 0.6584, 0.9615], ["O", 0.9765, 0.1943, 0.9066], ["O", 0.6626, 0.587, 0.7795], ["O", 0.5122, 0.8325, 0.902], ["La", 0.5016, 0.883, 0.7451], ["O", 0.8071, 0.9944, 0.7601], ["La", 0.3184, 0.44, 0.732], ["La", 0.6228, 0.3614, 0.7328], ["O", 0.4312, 0.8763, 0.7974], ["O", 0.6535, 0.3211, 0.6368], ["La", 0.8956, 0.8251, 0.7804], ["La", 0.4528, 0.1081, 0.796], ["La", 0.0913, 0.6149, 0.7293], ["O", 0.9962, 0.5144, 0.9637], ["O", 0.5144, 0.5092, 0.6335], ["La", 0.1735, 0.9577, 0.8587], ["O", 0.0174, 0.532, 0.7768], ["O", 0.2938, 0.8697, 0.7267], ["O", 0.6601, 0.8361, 0.9626], ["O", 0.5013, 0.481, 0.9649], ["La", 0.6466, 0.0908, 0.6701], ["La", 0.1327, 0.1099, 0.9287], ["La", 0.7728, 0.7627, 0.8639], ["O", 0.8366, 0.1831, 0.6354], ["La", 0.2789, 0.7595, 0.6672], ["O", 0.5201, 0.4903, 0.7032], ["La", 0.5075, 0.6434, 0.933], ["La", 0.6774, 0.3339, 0.8576], ["O", 0.289, 0.1169, 0.6319], ["O", 0.5052, 0.3654, 0.8189], ["O", 0.0245, 0.4997, 0.6361], ["O", 0.7708, 0.9737, 0.8573], ["O", 0.8467, 0.4301, 0.7114], ["O", 0.615, 0.1562, 0.7583]]}, "structure_after_r2scan": {"lattice_angstrom": [[9.228, 5.328, 0.0], [-9.228, 5.328, 0.0], [0.0, 0.0, 45.823]], "sites_fractional": [["Si", 0.0085, 0.5003, 0.5998], ["Si", 0.1679, 0.8313, 0.597], ["Si", 0.9974, 0.01, 0.5967], ["Si", 0.1767, 0.3353, 0.5974], ["Si", 0.3423, 0.6656, 0.5971], ["Si", 0.3223, 0.1538, 0.5969], ["Si", 0.5032, 0.502, 0.5978], ["Si", 0.6692, 0.8417, 0.5976], ["Si", 0.4949, 0.9953, 0.5984], ["Si", 0.663, 0.3296, 0.6007], ["Si", 0.8347, 0.6755, 0.6002], ["Si", 0.8328, 0.1695, 0.5994], ["C", 0.1707, 0.6652, 0.5847], ["C", 0.3323, 0.9958, 0.5831], ["C", 0.1665, 0.1673, 0.5826], ["C", 0.3384, 0.5006, 0.5832], ["C", 0.5015, 0.8349, 0.5836], ["C", 0.4968, 0.3292, 0.5861], ["C", 0.6691, 0.6709, 0.585], ["C", 0.8318, 0.0052, 0.5834], ["C", 0.6647, 0.1663, 0.5857], ["C", 0.8353, 0.5022, 0.5882], ["C", 0.001, 0.8382, 0.5854], ["C", 0.0036, 0.3334, 0.5856], ["Si", 0.1675, 0.666, 0.5433], ["Si", 0.3333, 0.9991, 0.5426], ["Si", 0.1665, 0.1668, 0.5424], ["Si", 0.3343, 0.5, 0.5426], ["Si", 0.5003, 0.8338, 0.5429], ["Si", 0.4992, 0.3321, 0.5438], ["Si", 0.6673, 0.6677, 0.5435], ["Si", 0.8328, 0.0012, 0.5428], ["Si", 0.6661, 0.1664, 0.5438], ["Si", 0.8336, 0.5004, 0.5445], ["Si", 0.9998, 0.8342, 0.5435], ["Si", 0.0006, 0.3331, 0.5437], ["C", 0.1667, 0.5, 0.5295], ["C", 0.3333, 0.8333, 0.5295], ["C", 0.1667, 1.0, 0.5295], ["C", 0.3333, 0.3333, 0.5295], ["C", 0.5, 0.6667, 0.5295], ["C", 0.5, 0.1667, 0.5295], ["C", 0.6667, 0.5, 0.5295], ["C", 0.8333, 0.8333, 0.5295], ["C", 0.6667, 1.0, 0.5295], ["C", 0.8333, 0.3333, 0.5295], ["C", 0.0, 0.6667, 0.5295], ["C", 0.0, 0.1667, 0.5295], ["Si", 0.1667, 0.5, 0.4882], ["Si", 0.3333, 0.8333, 0.4882], ["Si", 0.1667, 1.0, 0.4882], ["Si", 0.3333, 0.3333, 0.4882], ["Si", 0.5, 0.6667, 0.4882], ["Si", 0.5, 0.1667, 0.4882], ["Si", 0.6667, 0.5, 0.4882], ["Si", 0.8333, 0.8333, 0.4882], ["Si", 0.6667, 1.0, 0.4882], ["Si", 0.8333, 0.3333, 0.4882], ["Si", 0.0, 0.6667, 0.4882], ["Si", 0.0, 0.1667, 0.4882], ["C", 0.1667, 0.6667, 0.4744], ["C", 0.3333, 0.0, 0.4744], ["C", 0.1667, 0.1667, 0.4744], ["C", 0.3333, 0.5, 0.4744], ["C", 0.5, 0.8333, 0.4744], ["C", 0.5, 0.3333, 0.4744], ["C", 0.6667, 0.6667, 0.4744], ["C", 0.8333, 0.0, 0.4744], ["C", 0.6667, 0.1667, 0.4744], ["C", 0.8333, 0.5, 0.4744], ["C", 0.0, 0.8333, 0.4744], ["C", 0.0, 0.3333, 0.4744], ["Si", 0.1667, 0.6667, 0.4332], ["Si", 0.3333, 0.0, 0.4332], ["Si", 0.1667, 0.1667, 0.4332], ["Si", 0.3333, 0.5, 0.4332], ["Si", 0.5, 0.8333, 0.4332], ["Si", 0.5, 0.3333, 0.4332], ["Si", 0.6667, 0.6667, 0.4332], ["Si", 0.8333, 0.0, 0.4332], ["Si", 0.6667, 0.1667, 0.4332], ["Si", 0.8333, 0.5, 0.4332], ["Si", 0.0, 0.8333, 0.4332], ["Si", 0.0, 0.3333, 0.4332], ["C", 1.0, 0.5, 0.4196], ["C", 0.1667, 0.8333, 0.4196], ["C", 0.0, 0.0, 0.4196], ["C", 0.1667, 0.3333, 0.4196], ["C", 0.3333, 0.6667, 0.4196], ["C", 0.3333, 0.1667, 0.4196], ["C", 0.5, 0.5, 0.4196], ["C", 0.6667, 0.8333, 0.4196], ["C", 0.5, 1.0, 0.4196], ["C", 0.6667, 0.3333, 0.4196], ["C", 0.8333, 0.6667, 0.4196], ["C", 0.8333, 0.1667, 0.4196], ["Si", 1.0, 0.5, 0.3783], ["Si", 0.1667, 0.8333, 0.3783], ["Si", 0.0, 0.0, 0.3783], ["Si", 0.1667, 0.3333, 0.3783], ["Si", 0.3333, 0.6667, 0.3783], ["Si", 0.3333, 0.1667, 0.3783], ["Si", 0.5, 0.5, 0.3783], ["Si", 0.6667, 0.8333, 0.3783], ["Si", 0.5, 1.0, 0.3783], ["Si", 0.6667, 0.3333, 0.3783], ["Si", 0.8333, 0.6667, 0.3783], ["Si", 0.8333, 0.1667, 0.3783], ["C", 0.1667, 0.6667, 0.3645], ["C", 0.3333, 0.0, 0.3645], ["C", 0.1667, 0.1667, 0.3645], ["C", 0.3333, 0.5, 0.3645], ["C", 0.5, 0.8333, 0.3645], ["C", 0.5, 0.3333, 0.3645], ["C", 0.6667, 0.6667, 0.3645], ["C", 0.8333, 0.0, 0.3645], ["C", 0.6667, 0.1667, 0.3645], ["C", 0.8333, 0.5, 0.3645], ["C", 0.0, 0.8333, 0.3645], ["C", 0.0, 0.3333, 0.3645], ["H", 0.1667, 0.6667, 0.3411], ["H", 0.3333, 0.0, 0.3411], ["H", 0.1667, 0.1667, 0.3411], ["H", 0.3333, 0.5, 0.3411], ["H", 0.5, 0.8333, 0.3411], ["H", 0.5, 0.3333, 0.3411], ["H", 0.6667, 0.6667, 0.3411], ["H", 0.8333, 0.0, 0.3411], ["H", 0.6667, 0.1667, 0.3411], ["H", 0.8333, 0.5, 0.3411], ["H", 0.0, 0.8333, 0.3411], ["H", 0.0, 0.3333, 0.3411], ["Si", 0.9972, 0.5015, 0.0003], ["Si", 0.1609, 0.8304, 0.9991], ["Si", 0.9943, 0.9957, 0.0], ["Si", 0.1672, 0.3282, 0.001], ["Si", 0.3302, 0.6635, 0.9989], ["Si", 0.3307, 0.1632, 0.9999], ["Si", 0.4997, 0.4938, 0.0007], ["Si", 0.6645, 0.833, 0.9988], ["Si", 0.5028, 0.0019, 0.9987], ["Si", 0.6686, 0.3337, 0.9998], ["Si", 0.8271, 0.6657, 0.0011], ["Si", 0.837, 0.1712, 0.9997], ["C", 0.1659, 0.6666, 0.013], ["C", 0.332, 0.9967, 0.0124], ["C", 0.1641, 0.1615, 0.0141], ["C", 0.3333, 0.4985, 0.0132], ["C", 0.4975, 0.8322, 0.0124], ["C", 0.499, 0.3285, 0.0139], ["C", 0.6622, 0.6661, 0.0139], ["C", 0.8302, 0.9999, 0.0131], ["C", 0.6678, 0.1669, 0.0132], ["C", 0.8316, 0.5004, 0.0141], ["C", 0.9971, 0.8312, 0.0138], ["C", 0.0023, 0.336, 0.0136], ["Si", 0.1668, 0.6668, 0.0546], ["Si", 0.3331, 0.9991, 0.0543], ["Si", 0.1661, 0.1654, 0.055], ["Si", 0.3334, 0.5001, 0.0547], ["Si", 0.4995, 0.8331, 0.0542], ["Si", 0.4998, 0.3322, 0.0549], ["Si", 0.6657, 0.6669, 0.0549], ["Si", 0.8324, 0.9998, 0.0545], ["Si", 0.6667, 0.1665, 0.0546], ["Si", 0.8329, 0.4999, 0.055], ["Si", 0.9998, 0.833, 0.0549], ["Si", 0.0004, 0.3339, 0.0549], ["C", 0.1667, 0.5, 0.0686], ["C", 0.3333, 0.8333, 0.0686], ["C", 0.1667, 1.0, 0.0686], ["C", 0.3333, 0.3333, 0.0686], ["C", 0.5, 0.6667, 0.0686], ["C", 0.5, 0.1667, 0.0686], ["C", 0.6667, 0.5, 0.0686], ["C", 0.8333, 0.8333, 0.0686], ["C", 0.6667, 1.0, 0.0686], ["C", 0.8333, 0.3333, 0.0686], ["C", 0.0, 0.6667, 0.0686], ["C", 0.0, 0.1667, 0.0686], ["Si", 0.1667, 0.5, 0.1099], ["Si", 0.3333, 0.8333, 0.1099], ["Si", 0.1667, 1.0, 0.1099], ["Si", 0.3333, 0.3333, 0.1099], ["Si", 0.5, 0.6667, 0.1099], ["Si", 0.5, 0.1667, 0.1099], ["Si", 0.6667, 0.5, 0.1099], ["Si", 0.8333, 0.8333, 0.1099], ["Si", 0.6667, 1.0, 0.1099], ["Si", 0.8333, 0.3333, 0.1099], ["Si", 0.0, 0.6667, 0.1099], ["Si", 0.0, 0.1667, 0.1099], ["C", 0.1667, 0.6667, 0.1237], ["C", 0.3333, 0.0, 0.1237], ["C", 0.1667, 0.1667, 0.1237], ["C", 0.3333, 0.5, 0.1237], ["C", 0.5, 0.8333, 0.1237], ["C", 0.5, 0.3333, 0.1237], ["C", 0.6667, 0.6667, 0.1237], ["C", 0.8333, 0.0, 0.1237], ["C", 0.6667, 0.1667, 0.1237], ["C", 0.8333, 0.5, 0.1237], ["C", 0.0, 0.8333, 0.1237], ["C", 0.0, 0.3333, 0.1237], ["Si", 0.1667, 0.6667, 0.1649], ["Si", 0.3333, 0.0, 0.1649], ["Si", 0.1667, 0.1667, 0.1649], ["Si", 0.3333, 0.5, 0.1649], ["Si", 0.5, 0.8333, 0.1649], ["Si", 0.5, 0.3333, 0.1649], ["Si", 0.6667, 0.6667, 0.1649], ["Si", 0.8333, 0.0, 0.1649], ["Si", 0.6667, 0.1667, 0.1649], ["Si", 0.8333, 0.5, 0.1649], ["Si", 0.0, 0.8333, 0.1649], ["Si", 0.0, 0.3333, 0.1649], ["C", 1.0, 0.5, 0.1785], ["C", 0.1667, 0.8333, 0.1785], ["C", 0.0, 0.0, 0.1785], ["C", 0.1667, 0.3333, 0.1785], ["C", 0.3333, 0.6667, 0.1785], ["C", 0.3333, 0.1667, 0.1785], ["C", 0.5, 0.5, 0.1785], ["C", 0.6667, 0.8333, 0.1785], ["C", 0.5, 1.0, 0.1785], ["C", 0.6667, 0.3333, 0.1785], ["C", 0.8333, 0.6667, 0.1785], ["C", 0.8333, 0.1667, 0.1785], ["Si", 1.0, 0.5, 0.2198], ["Si", 0.1667, 0.8333, 0.2198], ["Si", 0.0, 0.0, 0.2198], ["Si", 0.1667, 0.3333, 0.2198], ["Si", 0.3333, 0.6667, 0.2198], ["Si", 0.3333, 0.1667, 0.2198], ["Si", 0.5, 0.5, 0.2198], ["Si", 0.6667, 0.8333, 0.2198], ["Si", 0.5, 1.0, 0.2198], ["Si", 0.6667, 0.3333, 0.2198], ["Si", 0.8333, 0.6667, 0.2198], ["Si", 0.8333, 0.1667, 0.2198], ["C", 0.1667, 0.6667, 0.2336], ["C", 0.3333, 0.0, 0.2336], ["C", 0.1667, 0.1667, 0.2336], ["C", 0.3333, 0.5, 0.2336], ["C", 0.5, 0.8333, 0.2336], ["C", 0.5, 0.3333, 0.2336], ["C", 0.6667, 0.6667, 0.2336], ["C", 0.8333, 0.0, 0.2336], ["C", 0.6667, 0.1667, 0.2336], ["C", 0.8333, 0.5, 0.2336], ["C", 0.0, 0.8333, 0.2336], ["C", 0.0, 0.3333, 0.2336], ["H", 0.1667, 0.6667, 0.2569], ["H", 0.3333, 0.0, 0.2569], ["H", 0.1667, 0.1667, 0.2569], ["H", 0.3333, 0.5, 0.2569], ["H", 0.5, 0.8333, 0.2569], ["H", 0.5, 0.3333, 0.2569], ["H", 0.6667, 0.6667, 0.2569], ["H", 0.8333, 0.0, 0.2569], ["H", 0.6667, 0.1667, 0.2569], ["H", 0.8333, 0.5, 0.2569], ["H", 0.0, 0.8333, 0.2569], ["H", 0.0, 0.3333, 0.2569], ["O", 0.0478, 0.1994, 0.7475], ["La", 0.3336, 0.8715, 0.9299], ["O", 0.6397, 0.1599, 0.8931], ["O", 0.6751, 0.8619, 0.6331], ["O", 0.5045, 0.1814, 0.6972], ["O", 0.1736, 0.1761, 0.8488], ["O", 0.9559, 0.9254, 0.7285], ["Si", 0.1116, 0.5784, 0.8703], ["La", 0.7289, 0.0402, 0.9281], ["O", 0.5004, 0.8335, 0.6928], ["O", 0.323, 0.3807, 0.9117], ["La", 0.5432, 0.9395, 0.8545], ["O", 0.3632, 0.2489, 0.7541], ["O", 0.5718, 0.62, 0.8325], ["O", 0.6231, 0.4846, 0.889], ["La", 0.8532, 0.251, 0.7805], ["La", 0.5131, 0.2886, 0.9311], ["O", 0.1938, 0.1772, 0.6897], ["La", 0.8577, 0.5183, 0.6637], ["O", 0.2003, 0.4938, 0.8609], ["O", 0.9834, 0.9869, 0.9646], ["O", 0.2045, 0.3384, 0.6325], ["O", 0.1436, 0.981, 0.7828], ["O", 0.9762, 0.8377, 0.8957], ["La", 0.3685, 0.4052, 0.865], ["La", 0.0682, 0.9306, 0.6608], ["O", 0.4227, 0.0672, 0.8433], ["La", 0.2253, 0.596, 0.8033], ["O", 0.1634, 0.8198, 0.6327], ["La", 0.1975, 0.2177, 0.7965], ["La", 0.218, 0.0357, 0.7297], ["O", 0.9388, 0.4533, 0.8683], ["O", 0.5131, 0.0089, 0.9623], ["O", 0.3656, 0.6612, 0.6326], ["O", 0.0507, 0.3049, 0.809], ["O", 0.9886, 0.0339, 0.6319], ["Si", 0.909, 0.0498, 0.7333], ["O", 0.8527, 0.19, 0.9641], ["La", 0.5877, 0.6956, 0.666], ["O", 0.1442, 0.6364, 0.9042], ["O", 0.7402, 0.1823, 0.8271], ["La", 0.9381, 0.6545, 0.9319], ["O", 0.148, 0.8219, 0.9627], ["La", 0.9529, 0.2122, 0.8572], ["La", 0.0847, 0.4051, 0.9341], ["O", 0.8455, 0.0852, 0.704], ["O", 0.2955, 0.0442, 0.9038], ["O", 0.3058, 0.6221, 0.7522], ["Si", 0.5342, 0.5094, 0.8046], ["O", 0.1651, 0.4898, 0.6969], ["O", 0.4769, 0.9804, 0.6341], ["O", 0.8384, 0.6956, 0.637], ["O", 0.6757, 0.3389, 0.964], ["La", 0.0398, 0.268, 0.6665], ["O", 0.3278, 0.1582, 0.9639], ["O", 0.1709, 0.3154, 0.9654], ["O", 0.1685, 0.7148, 0.8477], ["O", 0.3701, 0.4733, 0.7943], ["O", 0.813, 0.6662, 0.9656], ["O", 0.9246, 0.8316, 0.8291], ["O", 0.0594, 0.7326, 0.689], ["La", 0.4216, 0.2947, 0.6623], ["O", 0.3257, 0.6565, 0.9621], ["O", 0.9744, 0.189, 0.9074], ["O", 0.6568, 0.5753, 0.7789], ["O", 0.5044, 0.8224, 0.9024], ["La", 0.4973, 0.8639, 0.7464], ["O", 0.7901, 0.983, 0.7609], ["La", 0.2994, 0.4235, 0.7296], ["La", 0.6102, 0.3527, 0.7343], ["O", 0.4292, 0.8528, 0.8], ["O", 0.6544, 0.3227, 0.6372], ["La", 0.8817, 0.8154, 0.7821], ["La", 0.4144, 0.0615, 0.7939], ["La", 0.0845, 0.6091, 0.7311], ["O", 0.994, 0.5102, 0.9643], ["O", 0.5167, 0.509, 0.6338], ["La", 0.1654, 0.9461, 0.8595], ["O", 0.0051, 0.5129, 0.7772], ["O", 0.2925, 0.8738, 0.74], ["O", 0.6564, 0.8318, 0.9624], ["O", 0.503, 0.4796, 0.9651], ["La", 0.6336, 0.0789, 0.6701], ["La", 0.1324, 0.1029, 0.9297], ["La", 0.7676, 0.7538, 0.8666], ["O", 0.8303, 0.1806, 0.6356], ["La", 0.2655, 0.7285, 0.6656], ["O", 0.5086, 0.4831, 0.7024], ["La", 0.4953, 0.6314, 0.9339], ["La", 0.6714, 0.3185, 0.8573], ["O", 0.2878, 0.1149, 0.6317], ["O", 0.5069, 0.3537, 0.8184], ["O", 0.0269, 0.5014, 0.6362], ["O", 0.7659, 0.9679, 0.8657], ["O", 0.8363, 0.4467, 0.7124], ["O", 0.6082, 0.1556, 0.7621]]}, "definitions": "The barrier for holes is the channel's valence edge less the insulator's, and that for electrons is the insulator's conduction edge less the channel's. By our own rule, the glass's valence edge passes over one filled level for every 20 anions, which in oxides usually puts it 0.2 to 0.7 eV under the highest, and with nitrogen can put it further. Its conduction edge passes over up to as many empty levels that are spread over fewer than ten atoms.", "run_times": ["r²SCAN and HSE06 on the channel's crystal (8 atoms): 8 s on 16 vCPUs (Intel Xeon).", "melt, quench and vibrations of the glass with PET-MAD, 6 runs (97 atoms): 786 to 857 s each on 4 vCPUs (Intel Xeon).", "r²SCAN relaxation of the glass in the DFT code, 6 runs (97 atoms): 129 to 767 s each on 16 vCPUs (AMD EPYC, Intel Xeon).", "levels of the glass in the DFT code, once with HSE06 and twice with dielectric-dependent PBE0, 6 runs (97 atoms): 252 to 488 s each on 16 vCPUs (AMD EPYC, Intel Xeon).", "melt and quench of the insulator on the channel with PET-MAD, 10 runs (264 atoms): 688 to 2,814 s each on 16 vCPUs (AMD EPYC, Intel Xeon).", "r²SCAN relaxation of the stack in the DFT code, 10 runs (360 atoms): 209 to 677 s each on 16 vCPUs (Intel Xeon)."]}